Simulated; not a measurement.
{"property": "hyperfine couplings of a paramagnetic defect, as ESR and ENDOR would see them", "host": "α-quartz SiO₂", "formula": "SiO2", "defect": "S on a site of O next to Zr on a site of Si", "symbol": "S_O–Zr_Si", "charge": 3, "spin_S": "1/2", "method": "Every coupling is calculated by DFT, and not measured, in the plane-wave PAW program VASP 6.6.1 (a patched build), with the tensors as in Szász, Hornos, Marsman and Gali (Phys. Rev. B 88, 075202). Each is under its method's name: the screened hybrid HSE06; DD-PBE0, an unscreened hybrid with a share of 1/ε∞ = 0.417 of exact exchange (with ε∞ from r²SCAN in our DFT code); the meta-GGA r²SCAN; or the GGA PBEsol. With less exact exchange a trapped carrier tends to spread further. The cell has 144 sites, on r²SCAN's lattice from our DFT code, with the Γ point alone, a cutoff of 400 eV and the PAW files O, S_GW, Si_GW and Zr_sv_GW. The starting structure and the spin came from an earlier search over sites, shapes and spins, in r²SCAN and HSE06 in our DFT code. HSE06 relaxed it at that spin, aiming at forces under 0.05 eV/Å. Each method was then made self-consistent at that one structure and spin, from HSE06's orbitals. The contact term includes VASP's perturbative term for the core's polarisation at O, which VASP finds with a GGA's potential in every method. It leaves out the frozen core's polarisation at S, Si and Zr. The calculation is scalar-relativistic, with no spin–orbit coupling, and so has no g shift and no orbital term. It has no vibrations either. Nuclear spins, moments and abundances are from EasySpin's table, after Stone (IAEA INDC(NDS)-0658 and 0650).", "lab_check": "For nuclei other than transition-metal guests' own, the method passed its check against 73 measured couplings of 45 centres: HSE06's median error in a coupling's size was 7%, with 65 within 30%. DD-PBE0's was 7%, r²SCAN's 10% and PBEsol's 19%. HSE06's median error in 16 measured quadrupole couplings' sizes was 8%, and 58 of 71 centres had the point group of their source's model. Signs weren't checked, and many of the measured values were read from abstracts or from others' tables. Another 8 measured centres have no finished calculation.", "known_error": "In tests in HSE06 on a few centres, the largest coupling of the atom with the most spin changed by up to 7% in a cell twice as large (5 centres, in SiC, AlN, Si₃N₄ and HfO₂), by up to 3% with a higher cutoff and finer grids (9 centres), and by under 1% when relaxed further (10). In the first two of those tests, weaker couplings changed by up to 11% and 6%. All of those were at the Γ point. For five more centres in smaller cells of InGaZnO₄, In₂O₃ and ZnO, three of them at a mean-value point, the higher cutoff and finer grids changed none by over 4%. In narrower gaps the spin reaches further, and the errors are larger: for Se⁺ in Si, in PBEsol, 512 sites on a mesh changed the nearest Si's coupling by about 20%, and a weaker one by over a factor of two. Each PAW file was tested on a few small radicals or free ions, against all-electron X2C in PySCF in the same functional, with the coupling's operator by our own code. Each isotope below has VASP's error in a for the worst test with s-like spin, and for the worst with pure p or d spin, whose a comes from polarisation alone, where there was such a test. Those errors are percentages of the all-electron HSE06 value, and a positive one lies on the side away from zero. With p or d spin, much of r²SCAN's and PBEsol's difference from HSE06 in a is this error in the core's treatment, so b and the atoms' spins compare the functionals more fairly. The field gradients weren't tested in that way. Quadrupole couplings of B, Zn, Ga, Ge and In may be somewhat off. Searching 61 defects again, with three times the random moves, found a lower state at 7 of their 183 stable charges (4%).", "definitions": "Couplings are for H = S·A·I, with the state's whole spin S, and include the sign of the isotope's magnetic moment. The isotropic part a is the contact term. The axial part b is half of the dipolar principal value of largest size, so an axial tensor has a + 2b along its axis and a − b across it. At g = 2, 28.0 MHz splits a line by 1 mT. Vzz is the electric field gradient's principal value of largest size, and η is |Vxx − Vyy|/|Vzz|. In the methods other than HSE06, b and Vzz are from the principal values whose axes lie nearest to HSE06's. An atom's spin is the net spin, in electrons, of all the space that is nearer to it than to any other atom, so a vacancy's is shared among its neighbours. The parts by angular momentum are those within its PAW sphere, which misses much of a diffuse orbital and can take in some of a neighbour's. Places are in Å from the defect's middle. They and the axes are in the Cartesian frame of the primitive cell below. A small v is a vacancy.", "notes": ["A small a of Zr is rough, and wasn't used in finding the point group. The couplings were calculated with VASP's fine grid doubled. "], "structure_in_HSE06": {"in_words": "One S lies between the sites, with 1 O at 1.58 Å and 1 Si at 2.34 Å. One Zr lies between the sites, with 6 O at 1.88 to 2.63 Å. A 2-fold site of O is empty, 1.02 Å from the S and 3.53 Å from the Zr. A 4-fold site of Si is empty, 1.72 Å from the S and 2.14 Å from the Zr. The two empty sites are 1.62 Å apart. Those two atoms are 3.82 Å apart.", "atoms_as_element_x_y_z_spin": ["S 1.41 0.25 0.45 0.72", "Zr -2.16 0.17 -0.91 0.00", "O 1.29 0.42 -1.11 0.17", "Si 1.49 -1.93 1.30 0.00", "O -0.96 -1.30 -0.88 0.00", "O -1.30 1.34 0.29 0.02", "O -3.84 -0.59 0.36 0.00", "O 0.21 2.14 -2.88 0.00"]}, "spin_on_all_atoms_by_element": {"HSE06": {"O": 0.27, "S": 0.72, "Si": 0.0, "Zr": 0.0}, "DD-PBE0": {"O": 0.25, "S": 0.75, "Si": 0.0, "Zr": 0.0}, "r²SCAN": {"O": 0.29, "S": 0.7, "Si": 0.0, "Zr": 0.0}, "PBEsol": {"O": 0.32, "S": 0.67, "Si": 0.01, "Zr": 0.0}}, "isotopes": {"³³S": {"I": "3/2", "γ/2π_MHz/T": 3.272, "Q_barn": -0.0678, "natural_abundance_percent": 0.76, "tests_on_radicals": {"with s-like spin": {"all_electron_a_in_HSE06_MHz": 230, "VASP's_error_percent": {"HSE06": 1, "r²SCAN": -3, "PBEsol": 3}}, "with pure p spin": {"all_electron_a_in_HSE06_MHz": 34.3, "VASP's_error_percent": {"HSE06": -1, "r²SCAN": -18, "PBEsol": 18}}, "VASP's_error_in_b_in_HSE06_percent": 0}}, "⁹¹Zr": {"I": "5/2", "γ/2π_MHz/T": -3.975, "Q_barn": -0.176, "natural_abundance_percent": 11.22, "tests_on_radicals": {"with pure d spin": {"all_electron_a_in_HSE06_MHz": 241, "VASP's_error_percent": {"HSE06": 16, "r²SCAN": 58}}, "with s-like spin": {"all_electron_a_in_HSE06_MHz": -255, "VASP's_error_percent": {"HSE06": -12, "r²SCAN": -9, "PBEsol": -10}}, "VASP's_error_in_b_in_HSE06_percent": 0}}, "¹⁷O": {"I": "5/2", "γ/2π_MHz/T": -5.774, "Q_barn": -0.0256, "natural_abundance_percent": 0.038, "tests_on_radicals": {"with s-like spin": {"all_electron_a_in_HSE06_MHz": -275, "VASP's_error_percent": {"HSE06": 3, "r²SCAN": 15, "PBEsol": 6}}, "with pure p spin": {"all_electron_a_in_HSE06_MHz": -58.8, "VASP's_error_percent": {"HSE06": 5, "r²SCAN": 69, "PBEsol": 19}}, "VASP's_error_in_b_in_HSE06_percent": 2}}, "²⁹Si": {"I": "1/2", "γ/2π_MHz/T": -8.465, "natural_abundance_percent": 4.6832, "tests_on_radicals": {"with s-like spin": {"all_electron_a_in_HSE06_MHz": -416, "VASP's_error_percent": {"HSE06": 1, "r²SCAN": -5, "PBEsol": 2}}, "with pure p spin": {"all_electron_a_in_HSE06_MHz": -145, "VASP's_error_percent": {"HSE06": 3, "r²SCAN": -15, "PBEsol": 8}}, "VASP's_error_in_b_in_HSE06_percent": -1}}}, "about_the_shells": "No symmetry was imposed on the runs. The approximate point group has those of the crystal's operations that keep the nearby atoms within 0.07 Å (0.2 Å in a flexible network, if its bonds match), and the main spins and their couplings within 15%, in HSE06 or on a mesh if one was run. Spins and tensors are averaged over it, since the supercell and its k-point often have less symmetry than the defect. Where they split like nuclei by more than that, the group found is too low. A shell is the nuclei of one element that lie about as far from the defect's middle and whose principal values match within about 5% of the largest, by symmetry or by chance. Its values are their mean, and its place, neighbours and axis are those of one of them. Only the defect's own atoms, those with the most spin and the most strongly coupled are given, and none that lies nearly as close to the defect's image in the next cell. The values are for one frozen structure, whose spin can be gathered on fewer atoms than ESR finds. A real centre that hops or tunnels between like distortions shows their average, and one on another of the host's sites may differ.", "approximate_point_group": "C1", "shells": [{"nucleus": "³³S", "count": 1, "role": "the defect's own and the one with the most spin in HSE06", "place_Å": "1.41 0.25 0.45", "neighbours": "1 O at 1.58 Å and 1 Si at 2.34 Å", "spin_on_each_atom": {"HSE06": 0.723, "DD-PBE0": 0.749, "r²SCAN": 0.703, "PBEsol": 0.665}, "spin_in_its_sphere_in_HSE06": {"s": 0.018, "p": 0.465, "d": 0.006}, "isotropic_a_MHz": {"HSE06": 35.4, "DD-PBE0": 49.3, "r²SCAN": 73.0, "PBEsol": 22.6}, "axial_b_MHz": {"HSE06": 80.6, "DD-PBE0": 83.6, "r²SCAN": 78.4, "PBEsol": 73.4}, "principal_values_in_HSE06_MHz": [197, -48.4, -42.0], "axis_of_b_in_HSE06": "1.00 -0.02 -0.06", "quadrupole_coupling_eQVzz/h_MHz": {"HSE06": 37.2, "DD-PBE0": 38.6, "r²SCAN": 36.0, "PBEsol": 34.1}, "η_in_HSE06": 0.99}, {"nucleus": "⁹¹Zr", "count": 1, "role": "the defect's own", "place_Å": "-2.16 0.17 -0.91", "from_the_nearest_atom_with_the_most_spin_Å": 3.82, "neighbours": "6 O at 1.88 to 2.63 Å", "spin_on_each_atom": {"HSE06": 0.002, "DD-PBE0": 0.002, "r²SCAN": 0.003, "PBEsol": 0.004}, "spin_in_its_sphere_in_HSE06": {"d": 0.002}, "isotropic_a_MHz": {"HSE06": 0.77, "DD-PBE0": 0.74, "r²SCAN": 0.53, "PBEsol": 0.76}, "axial_b_MHz": {"HSE06": -0.27, "DD-PBE0": -0.24, "r²SCAN": -0.29, "PBEsol": -0.35}, "principal_values_in_HSE06_MHz": [1.25, 0.82, 0.23], "quadrupole_coupling_eQVzz/h_MHz": {"HSE06": -56.6, "DD-PBE0": -55.7, "r²SCAN": -56.3, "PBEsol": -58.3}, "η_in_HSE06": 0.85}, {"nucleus": "¹⁷O", "count": 1, "place_Å": "1.29 0.42 -1.11", "from_the_nearest_atom_with_the_most_spin_Å": 1.58, "neighbours": "1 S at 1.58 Å and 1 Si at 1.74 Å", "spin_on_each_atom": {"HSE06": 0.168, "DD-PBE0": 0.159, "r²SCAN": 0.174, "PBEsol": 0.179}, "spin_in_its_sphere_in_HSE06": {"s": 0.004, "p": 0.141}, "isotropic_a_MHz": {"HSE06": -20.8, "DD-PBE0": -27.2, "r²SCAN": -30.2, "PBEsol": -9.63}, "core's_part_of_a_in_HSE06_MHz": 25.4, "axial_b_MHz": {"HSE06": -30.8, "DD-PBE0": -29.7, "r²SCAN": -30.5, "PBEsol": -31.0}, "principal_values_in_HSE06_MHz": [-82.4, 10.4, 9.6], "axis_of_b_in_HSE06": "1.00 -0.07 -0.05", "quadrupole_coupling_eQVzz/h_MHz": {"HSE06": -9.68, "DD-PBE0": -10.0, "r²SCAN": -9.61, "PBEsol": -9.03}, "η_in_HSE06": 0.2}, {"nucleus": "¹⁷O", "count": 1, "place_Å": "4.01 1.21 0.36", "from_the_nearest_atom_with_the_most_spin_Å": 2.77, "neighbours": "2 Si at 1.62 to 1.63 Å", "spin_on_each_atom": {"HSE06": 0.039, "DD-PBE0": 0.035, "r²SCAN": 0.045, "PBEsol": 0.051}, "spin_in_its_sphere_in_HSE06": {"s": 0.002, "p": 0.028}, "isotropic_a_MHz": {"HSE06": -19.4, "DD-PBE0": -20.3, "r²SCAN": -22.4, "PBEsol": -17.7}, "core's_part_of_a_in_HSE06_MHz": 4.52, "axial_b_MHz": {"HSE06": -6.05, "DD-PBE0": -5.38, "r²SCAN": -7.19, "PBEsol": -7.61}, "principal_values_in_HSE06_MHz": [-31.5, -13.4, -13.3], "axis_of_b_in_HSE06": "0.88 0.46 -0.11", "quadrupole_coupling_eQVzz/h_MHz": {"HSE06": -5.29, "DD-PBE0": -5.42, "r²SCAN": -5.0, "PBEsol": -4.9}, "η_in_HSE06": 0.29}, {"nucleus": "²⁹Si", "count": 1, "place_Å": "1.48 -1.93 1.30", "from_the_nearest_atom_with_the_most_spin_Å": 2.34, "neighbours": "3 O at 1.59 Å and 1 S at 2.34 Å", "spin_on_each_atom": {"HSE06": -0.001, "DD-PBE0": -0.002, "r²SCAN": -0.004, "PBEsol": 0.002}, "spin_in_its_sphere_in_HSE06": {"s": -0.002, "p": -0.004}, "isotropic_a_MHz": {"HSE06": 19.9, "DD-PBE0": 20.9, "r²SCAN": 23.7, "PBEsol": 19.3}, "axial_b_MHz": {"HSE06": 0.7, "DD-PBE0": 0.82, "r²SCAN": 0.93, "PBEsol": 0.54}, "principal_values_in_HSE06_MHz": [21.3, 19.5, 19.0], "axis_of_b_in_HSE06": "-0.20 0.86 -0.46"}, {"nucleus": "¹⁷O", "count": 1, "place_Å": "-1.30 1.34 0.29", "from_the_nearest_atom_with_the_most_spin_Å": 2.92, "neighbours": "1 Si at 1.66 Å and 1 Zr at 1.88 Å", "spin_on_each_atom": {"HSE06": 0.021, "DD-PBE0": 0.02, "r²SCAN": 0.022, "PBEsol": 0.024}, "spin_in_its_sphere_in_HSE06": {"s": 0.001, "p": 0.01}, "isotropic_a_MHz": {"HSE06": -7.5, "DD-PBE0": -8.06, "r²SCAN": -9.11, "PBEsol": -6.65}, "core's_part_of_a_in_HSE06_MHz": 1.7, "axial_b_MHz": {"HSE06": -2.49, "DD-PBE0": -2.39, "r²SCAN": -2.84, "PBEsol": -2.72}, "principal_values_in_HSE06_MHz": [-12.5, -5.04, -4.99], "axis_of_b_in_HSE06": "0.76 -0.58 0.29", "quadrupole_coupling_eQVzz/h_MHz": {"HSE06": -2.81, "DD-PBE0": -2.91, "r²SCAN": -2.56, "PBEsol": -2.48}, "η_in_HSE06": 0.27}, {"nucleus": "¹⁷O", "count": 1, "place_Å": "2.82 -1.79 2.16", "from_the_nearest_atom_with_the_most_spin_Å": 3.01, "neighbours": "2 Si at 1.59 to 1.64 Å", "spin_on_each_atom": {"HSE06": 0.011, "DD-PBE0": 0.01, "r²SCAN": 0.013, "PBEsol": 0.015}, "spin_in_its_sphere_in_HSE06": {"s": 0.001, "p": 0.007}, "isotropic_a_MHz": {"HSE06": -5.8, "DD-PBE0": -5.54, "r²SCAN": -6.67, "PBEsol": -6.17}, "core's_part_of_a_in_HSE06_MHz": 1.11, "axial_b_MHz": {"HSE06": -1.84, "DD-PBE0": -1.63, "r²SCAN": -2.22, "PBEsol": -2.37}, "principal_values_in_HSE06_MHz": [-9.48, -4.05, -3.87], "axis_of_b_in_HSE06": "0.07 0.79 -0.61", "quadrupole_coupling_eQVzz/h_MHz": {"HSE06": -5.92, "DD-PBE0": -6.04, "r²SCAN": -5.63, "PBEsol": -5.56}, "η_in_HSE06": 0.21}, {"nucleus": "¹⁷O", "count": 1, "place_Å": "2.81 1.67 -2.87", "from_the_nearest_atom_with_the_most_spin_Å": 3.88, "neighbours": "2 Si at 1.59 to 1.64 Å", "spin_on_each_atom": {"HSE06": 0.003, "DD-PBE0": 0.003, "r²SCAN": 0.004, "PBEsol": 0.006}, "spin_in_its_sphere_in_HSE06": {"p": 0.003}, "isotropic_a_MHz": {"HSE06": -3.19, "DD-PBE0": -2.69, "r²SCAN": -3.96, "PBEsol": -4.17}, "core's_part_of_a_in_HSE06_MHz": 0.38, "axial_b_MHz": {"HSE06": -0.71, "DD-PBE0": -0.59, "r²SCAN": -0.86, "PBEsol": -1.04}, "principal_values_in_HSE06_MHz": [-4.61, -2.53, -2.43], "axis_of_b_in_HSE06": "-0.17 -0.66 0.73", "quadrupole_coupling_eQVzz/h_MHz": {"HSE06": -5.69, "DD-PBE0": -5.78, "r²SCAN": -5.44, "PBEsol": -5.4}, "η_in_HSE06": 0.21}], "agreement_between_methods": {"about": "Each is against HSE06. The overlap is 1 − Σ|s − s′|/Σ(|s| + |s′|) over all atoms, and is 1 where their spins are the same. The counts and the mean are over the shells above that have a principal value of 5 MHz or more in HSE06, and the mean is of the changes' sizes, in the principal value whose axis lies nearest to that of HSE06's largest.", "DD-PBE0": {"overlap_of_the_atoms'_spins": 0.97, "shells_with_the_same_sign_of_a": "6 of 6", "same_strongest_shell": true, "mean_change_in_the_largest_principal_value_percent": 5}, "r²SCAN": {"overlap_of_the_atoms'_spins": 0.98, "shells_with_the_same_sign_of_a": "6 of 6", "same_strongest_shell": true, "mean_change_in_the_largest_principal_value_percent": 17}, "PBEsol": {"overlap_of_the_atoms'_spins": 0.94, "shells_with_the_same_sign_of_a": "6 of 6", "same_strongest_shell": true, "mean_change_in_the_largest_principal_value_percent": 9}}, "host_crystal": {"space_group": "P3_221", "primitive_cell_Å": ["4.9192 0.0000 0.0000", "-2.4596 4.2602 0.0000", "0.0000 0.0000 5.4160"], "supercell_matrix": [[-2, 1, 0], [-2, -3, 0], [2, 1, 2]], "nearest_image_Å": 13}, "run_times": ["a rough start in PBEsol or PBEsol+U, an HSE06 relaxation, and the couplings in HSE06 and then in the three other methods, in VASP (144 atoms): 6,049 s on 16 vCPUs (Intel Xeon)."]}